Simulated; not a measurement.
{"material": "Pb(111) on CaF₂(110) (fluorite structure)", "family": "metal films on oxides and halides", "design": {"metal": "Pb(111)", "substrate": "CaF2(110)"}, "interface": "Pb(111) on CaF₂(110) (fluorite structure)", "metal_structure": "fcc", "model": "A clean film on a clean face, at 0 K. It is strained to a common cell with at least six of its atoms to a layer, and never to a smaller one or a multiple of that, even where the two lattices match, so it usually meets the face at many different sites. The work of adhesion is the work to part them, or twice the metal's surface energy if that is less. The contact angle follows from it by the Young–Dupré equation.", "method": "r²SCAN+rVV10 with PAW, in the DFT code. The learned potential PET-MAD searched for the face's reconstruction and the film's placing, and DFT relaxed the lowest that it found, with the ceramic's lower half held and the film's outer layers rigid. There is no dipole correction. Each material's crystal, the ceramic's surface energy and the metal's were calculated once beforehand, and aren't among this design's timed runs. The crystals are from the DFT code, and a surface energy whose method isn't given above is from the DFT code.", "check_against_measurements": {"summary": "The work of adhesion was compared with published wetting, mostly read at second hand (Harding 1970, Ogino 1973, Li 1992, Gladkikh 2015, and others). Nearly all is of liquid drops, whose works were divided by 0.78, the median ratio of the liquids' measured tensions to the calculated surface energies. On 46 pairs, changes were 0.73 J/m² off, against 0.84 for predicting none, but changes of substrate alone were no better than predicting none, and Fe, Co and Ni on silica came out about 1 J/m² too low. So the least change is supported only for a change of metal. A single contact angle, fitted to all pairs, does better, at 0.60. Pairs that reacted in the laboratory were left out, though some are allowed here, such as Ti on MgO. The angle was not scored, and the height and the barrier are unchecked. Three pairs that were found later, on Y₂O₃ and BaTiO₃, were missed by 0.4 to 0.6 J/m², and leave those figures nearly as they are. Only 16 of the listed crystals were compared, so the rest are unchecked, as are films of Sb, Bi and compounds.", "properties": {"work of adhesion": {"bar": "missed, with an error in a change of 0.73 J/m² where at most 0.45 was allowed, and 73% of signs right where 80% were needed", "least_change_taken_as_resolved": "0.8 J/m²"}}, "failed": {"a work of adhesion's change between two substrates": "an error in a change of 0.68 J/m², against a bar of 0.45 and 0.60 for predicting no change"}}, "work_of_adhesion_J_per_m2": 0.34, "work_to_part_J_per_m2": 0.34, "work_to_part_before_sides_relax_J_per_m2": 0.39, "work_to_part_by_PET_MAD_J_per_m2": 0.24, "given_back_as_sides_relax_J_per_m2": {"film": 0.04, "ceramic": 0.01}, "contact_angle_degrees": 106, "metal_surface_energy_J_per_m2": 0.47, "ceramic_surface_energy_mean_of_both_faces_J_per_m2": 0.86, "first_layer_above_highest_ceramic_atom_angstrom": 3.0, "first_layer_to_nearest_ceramic_atom": {"Pb–F": {"least_angstrom": 2.88, "mean_angstrom": 3.33, "film_atoms": 10, "film_atoms_near_the_least": 4, "near_means_within_angstrom": 0.35}, "Pb–Ca": {"least_angstrom": 3.41, "mean_angstrom": 3.73, "film_atoms": 10, "film_atoms_near_the_least": 6, "near_means_within_angstrom": 0.35}}, "in_the_top_angstrom_of_a_cell_of_the_bare_face": "2 F and 1 Ca", "area_angstrom2": 103.7, "film_principal_strains": [0.0347, -0.0568], "angle_as_laid_between_film_shortest_in_plane_bond_and_face_shortest_repeat_degrees": 8.9, "k_mesh": [4, 2, 1], "electron_barrier_with_HSE06_edges_eV": 4.2, "ceramic_HSE06_gap_on_its_mesh_eV": 9.52, "barrier_range_over_the_middle_atoms_eV": 0.21, "barrier_definition": "The bulk's HSE06 conduction edge, lined up on the electrostatic potential at the slab's middle atoms, less the slab's r²SCAN+rVV10 Fermi level. The range is the span of those atoms' line-ups. That span is between single sites of a thin, relaxed slab, and isn't the mean's error. In 173 test designs the innermost atoms alone moved the mean by at most about 0.25 eV.", "structure_relaxed_by_PET_MAD": {"cell_angstrom": [[3.83, 5.416, 0.0], [-11.489, 10.832, 0.0], [0.0, 0.0, 30.628]], "elements": ["F", "F", "F", "F", "F", "F", "F", "F", "F", "F", "Ca", "Ca", "Ca", "Ca", "Ca", "F", "F", "F", "F", "F", "F", "F", "F", "F", "F", "Ca", "Ca", "Ca", "Ca", "Ca", "F", "F", "F", "F", "F", "F", "F", "F", "F", "F", "Ca", "Ca", "Ca", "Ca", "Ca", "F", "F", "F", "F", "F", "F", "F", "F", "F", "F", "Ca", "Ca", "Ca", "Ca", "Ca", "F", "F", "F", "F", "F", "F", "F", "F", "F", "F", "Ca", "Ca", "Ca", "Ca", "Ca", "Pb", "Pb", "Pb", "Pb", "Pb", "Pb", "Pb", "Pb", "Pb", "Pb", "Pb", "Pb", "Pb", "Pb", "Pb", "Pb", "Pb", "Pb", "Pb", "Pb", "Pb", "Pb", "Pb", "Pb", "Pb", "Pb", "Pb", "Pb", "Pb", "Pb", "Pb", "Pb", "Pb", "Pb", "Pb", "Pb", "Pb", "Pb", "Pb", "Pb"], "positions_angstrom": [[-9.575, 9.543, 5.501], [-1.915, 9.543, 5.501], [-5.745, 9.543, 5.501], [1.915, 4.127, 5.501], [-1.915, 4.127, 5.501], [-5.745, 12.127, 5.5], [-1.915, 6.711, 5.5], [-5.745, 6.711, 5.5], [-9.575, 12.127, 5.5], [1.915, 6.711, 5.5], [-7.66, 10.835, 5.657], [-3.83, 5.419, 5.657], [-3.83, 10.835, 5.657], [-0.0, 0.002, 5.657], [-0.0, 5.419, 5.657], [-7.66, 12.195, 7.443], [-3.83, 6.778, 7.443], [-3.83, 12.195, 7.443], [-0.0, 1.362, 7.443], [-0.0, 6.778, 7.443], [-7.66, 14.891, 7.443], [-3.83, 9.474, 7.443], [-7.66, 9.474, 7.443], [-0.0, 4.058, 7.443], [-3.83, 4.058, 7.443], [-5.745, 13.542, 7.361], [-1.915, 8.126, 7.361], [-5.745, 8.126, 7.361], [1.915, 2.71, 7.361], [-1.915, 2.71, 7.361], [-9.574, 9.478, 9.341], [-1.915, 9.478, 9.341], [-5.745, 9.478, 9.341], [1.915, 4.062, 9.341], [-1.915, 4.062, 9.341], [-5.745, 12.186, 9.341], [-1.915, 6.77, 9.341], [-5.745, 6.77, 9.341], [-9.574, 12.186, 9.341], [1.915, 6.77, 9.341], [-7.66, 10.832, 9.342], [-3.83, 5.416, 9.342], [-3.83, 10.832, 9.342], [0.0, 0.0, 9.342], [0.0, 5.416, 9.342], [-7.656, 12.19, 11.304], [-3.853, 6.768, 11.298], [-3.835, 12.19, 11.308], [0.037, 1.36, 11.287], [-0.01, 6.773, 11.275], [-7.685, 14.891, 11.29], [-3.832, 9.466, 11.261], [-7.666, 9.467, 11.263], [0.028, 4.054, 11.301], [-3.812, 4.048, 11.274], [-5.745, 13.55, 11.284], [-1.918, 8.123, 11.29], [-5.745, 8.128, 11.285], [1.92, 2.708, 11.262], [-1.913, 2.702, 11.293], [-9.576, 9.54, 13.207], [-1.911, 9.534, 13.198], [-5.744, 9.535, 13.19], [1.935, 4.046, 13.359], [-1.898, 4.081, 13.269], [-5.747, 12.178, 13.345], [-1.926, 6.714, 13.261], [-5.755, 6.743, 13.365], [-9.55, 12.189, 13.334], [1.919, 6.678, 13.194], [-7.643, 10.801, 13.074], [-3.826, 5.392, 13.073], [-3.824, 10.799, 13.07], [0.006, 0.011, 13.08], [-0.023, 5.436, 13.077], [-6.837, 22.256, 16.501], [-8.888, 19.615, 16.211], [-12.285, 20.274, 16.419], [-10.238, 22.945, 16.316], [-13.684, 23.5, 16.046], [-17.326, 23.91, 15.923], [-11.87, 26.25, 16.502], [-15.341, 26.605, 16.526], [-7.302, 16.236, 16.545], [-5.529, 18.997, 15.602], [-5.351, 21.047, 19.203], [-7.262, 18.37, 19.074], [-10.694, 18.909, 19.184], [-8.811, 21.606, 19.125], [-12.23, 22.263, 19.109], [-15.681, 22.798, 19.128], [-10.275, 24.939, 19.195], [-13.722, 25.465, 19.19], [-17.206, 25.941, 19.18], [-15.31, 28.687, 19.068], [-7.843, 14.632, 22.267], [-5.928, 17.34, 22.267], [-9.375, 17.882, 22.267], [-7.46, 20.59, 22.267], [-10.907, 21.132, 22.267], [-14.354, 21.673, 22.267], [-8.992, 23.84, 22.267], [-12.439, 24.381, 22.267], [-15.885, 24.923, 22.267], [-13.97, 27.631, 22.267], [-7.332, 22.576, 25.128], [-9.247, 19.868, 25.128], [-12.694, 20.409, 25.128], [-10.779, 23.118, 25.128], [-14.226, 23.659, 25.128], [-17.673, 24.201, 25.128], [-12.311, 26.367, 25.128], [-15.758, 26.909, 25.128], [-7.715, 16.618, 25.128], [-5.8, 19.326, 25.128]]}, "structure_relaxed_by_DFT": {"cell_angstrom": [[3.83, 5.416, 0.0], [-11.489, 10.832, 0.0], [0.0, 0.0, 30.628]], "elements": ["F", "F", "F", "F", "F", "F", "F", "F", "F", "F", "Ca", "Ca", "Ca", "Ca", "Ca", "F", "F", "F", "F", "F", "F", "F", "F", "F", "F", "Ca", "Ca", "Ca", "Ca", "Ca", "F", "F", "F", "F", "F", "F", "F", "F", "F", "F", "Ca", "Ca", "Ca", "Ca", "Ca", "F", "F", "F", "F", "F", "F", "F", "F", "F", "F", "Ca", "Ca", "Ca", "Ca", "Ca", "F", "F", "F", "F", "F", "F", "F", "F", "F", "F", "Ca", "Ca", "Ca", "Ca", "Ca", "Pb", "Pb", "Pb", "Pb", "Pb", "Pb", "Pb", "Pb", "Pb", "Pb", "Pb", "Pb", "Pb", "Pb", "Pb", "Pb", "Pb", "Pb", "Pb", "Pb", "Pb", "Pb", "Pb", "Pb", "Pb", "Pb", "Pb", "Pb", "Pb", "Pb", "Pb", "Pb", "Pb", "Pb", "Pb", "Pb", "Pb", "Pb", "Pb", "Pb"], "positions_angstrom": [[-9.575, 9.543, 5.501], [-1.915, 9.543, 5.501], [-5.745, 9.543, 5.501], [1.915, 4.127, 5.501], [-1.915, 4.127, 5.501], [-5.745, 12.127, 5.5], [-1.915, 6.711, 5.5], [-5.745, 6.711, 5.5], [-9.575, 12.127, 5.5], [1.915, 6.711, 5.5], [-7.66, 10.835, 5.657], [-3.83, 5.419, 5.657], [-3.83, 10.835, 5.657], [-0.0, 0.002, 5.657], [-0.0, 5.419, 5.657], [-7.66, 12.195, 7.443], [-3.83, 6.778, 7.443], [-3.83, 12.195, 7.443], [-0.0, 1.362, 7.443], [-0.0, 6.778, 7.443], [-7.66, 14.891, 7.443], [-3.83, 9.474, 7.443], [-7.66, 9.474, 7.443], [-0.0, 4.058, 7.443], [-3.83, 4.058, 7.443], [-5.745, 13.542, 7.361], [-1.915, 8.126, 7.361], [-5.745, 8.126, 7.361], [1.915, 2.71, 7.361], [-1.915, 2.71, 7.361], [-9.574, 9.478, 9.341], [-1.915, 9.478, 9.341], [-5.745, 9.478, 9.341], [1.915, 4.062, 9.341], [-1.915, 4.062, 9.341], [-5.745, 12.186, 9.341], [-1.915, 6.77, 9.341], [-5.745, 6.77, 9.341], [-9.574, 12.186, 9.341], [1.915, 6.77, 9.341], [-7.66, 10.832, 9.342], [-3.83, 5.416, 9.342], [-3.83, 10.832, 9.342], [0.0, 0.0, 9.342], [0.0, 5.416, 9.342], [-7.648, 12.189, 11.251], [-3.841, 6.775, 11.243], [-3.842, 12.189, 11.254], [0.012, 1.362, 11.236], [-0.001, 6.778, 11.234], [-7.665, 14.889, 11.247], [-3.828, 9.468, 11.233], [-7.673, 9.468, 11.237], [0.012, 4.058, 11.25], [-3.819, 4.056, 11.241], [-5.748, 13.542, 11.307], [-1.914, 8.123, 11.305], [-5.747, 8.125, 11.307], [1.918, 2.706, 11.307], [-1.912, 2.706, 11.306], [-9.581, 9.518, 13.189], [-1.91, 9.539, 13.156], [-5.75, 9.551, 13.139], [1.924, 4.086, 13.226], [-1.903, 4.102, 13.194], [-5.748, 12.168, 13.242], [-1.918, 6.709, 13.159], [-5.752, 6.732, 13.202], [-9.567, 12.143, 13.184], [1.919, 6.701, 13.143], [-7.664, 10.82, 13.043], [-3.827, 5.414, 13.038], [-3.825, 10.816, 13.039], [0.0, 0.01, 13.041], [-0.001, 5.427, 13.038], [-6.986, 22.418, 16.4], [-8.975, 19.732, 16.157], [-12.42, 20.296, 16.305], [-10.434, 22.983, 16.304], [-13.892, 23.568, 16.132], [-17.351, 24.104, 15.896], [-12.01, 26.28, 16.4], [-15.425, 26.81, 16.445], [-7.373, 16.46, 16.446], [-5.518, 19.197, 15.939], [-5.419, 21.157, 19.039], [-7.4, 18.531, 19.013], [-10.832, 19.07, 19.055], [-8.875, 21.733, 19.042], [-12.344, 22.317, 19.028], [-15.811, 22.888, 19.006], [-10.426, 25.013, 19.072], [-13.852, 25.532, 19.062], [-17.283, 26.045, 19.045], [-15.439, 28.847, 18.988], [-7.763, 14.505, 22.011], [-5.848, 17.214, 22.011], [-9.295, 17.755, 22.011], [-7.38, 20.463, 22.011], [-10.827, 21.005, 22.011], [-14.274, 21.546, 22.011], [-8.912, 23.713, 22.011], [-12.359, 24.254, 22.011], [-15.805, 24.796, 22.011], [-13.89, 27.504, 22.011], [-7.252, 22.449, 24.871], [-9.167, 19.741, 24.871], [-12.614, 20.283, 24.871], [-10.699, 22.991, 24.871], [-14.146, 23.532, 24.871], [-17.593, 24.074, 24.871], [-12.231, 26.24, 24.871], [-15.678, 26.782, 24.871], [-7.635, 16.491, 24.871], [-5.72, 19.2, 24.871]]}, "run_times": ["search of a film's placings with PET-MAD (115 atoms): 69 s on 16 vCPUs (Intel Xeon).", "r²SCAN+rVV10 relaxation of a slab, 5 runs (40 to 115 atoms): 52 to 358 s each on 16 vCPUs (AMD EPYC).", "r²SCAN+rVV10 relaxation of a joined cell (115 atoms): 347 s on 16 vCPUs (AMD EPYC).", "r²SCAN+rVV10 relaxation of a bare slab, 2 runs (75 atoms): 86 to 88 s each on 16 vCPUs (AMD EPYC, Intel Xeon).", "r²SCAN+rVV10 relaxation of a bare film in the DFT code, 2 runs (40 atoms): 83 to 161 s each on 16 vCPUs (AMD EPYC).", "r²SCAN+rVV10 single point of a crystal (3 atoms): 4 s on 16 vCPUs (Intel Xeon).", "HSE06 single point of a crystal (3 atoms): 6 s on 16 vCPUs (AMD EPYC).", "r²SCAN+rVV10 single point of a joined cell (115 atoms): 76 s on 16 vCPUs (AMD EPYC)."]}